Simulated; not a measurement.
{"formula": "Mn2Ga2Si", "space_group": "P-3m1", "property": "magnetic moments under pressure", "method": {"name": "r²SCAN, from cells of slightly less and more volume with the shape and atoms relaxed, at 0 K", "program": "dft", "known_error": "In our tests of r²SCAN on three strongly magnetic metals, the net moment's fall with pressure was within 12% of the measured one in two of them, but three times too small in YFe₂, and in 29 crystals whose d ln m/d ln V was 1 or more, another meta-GGA found no magnetic order in half, and typically differed by a factor of two in the rest."}, "notes": ["r²SCAN can give V, Cr or Mn moments that are too large, or that the real metal lacks, and may then make it far too soft. In one test, on ten metals in which a third or more of the atoms were of those elements and had at least 1 μB, three bulk moduli were 24 to 43% below the measured ones, and the rest within 18%.", "The remaining notes are on the crystal's structure and ground state.", "r²SCAN can give a metal moments that are too large, or that the real one lacks, and can choose the wrong order."], "caution": "The crystal's structure or ground state is in some doubt; see the notes after the results.", "values": {"log_moment_slope_with_log_volume": 1.04, "hydrostatic_bulk_modulus_GPa": 115}, "structure": {"cell": {"a": 4.054, "c": 5.07}, "sites": [["Mn", "2d", "1/3", "2/3", 0.1148], ["Ga", "2d", "1/3", "2/3", 0.6197], ["Si", "1a", 0, 0, 0]], "relaxed_in": "r²SCAN", "starting_structure": "a guess, made by putting other elements into a known structure and scaling its cell"}, "ground_state": {"method": "r²SCAN", "program": "dft", "energy_above_hull_meV_per_atom": 112, "magnetic_order": "ferromagnetic", "kind_of_order_is_decided_in_this_method": false}, "notes_on_the_results": {"notes": ["With 2% less and more volume (steps of 0.02 in ln V), and the shape and atoms relaxed, in the same magnetic order, the pressure changes by +2.43 and −2.17 GPa, which is a bulk modulus of 115 GPa. Each 1% of volume changes a by 0.32% and c by 0.36%.", "The integral of the spin density's size, which is 1.15 μB per atom, changes by −2.01% when squeezed and by +2.17% when stretched, so d ln m/d ln V is 1.04. The net moment changes by −0.068 and +0.076 μB per formula unit.", "The remaining notes are on the crystal's structure and ground state.", "The magnetic order is undecided, since the lowest states are too close to rank with confidence."]}, "run_times": {"this_property": ["r²SCAN relaxation in a fixed cell, 5 runs (5 atoms, 1,152 k-points, spin-polarised): from 6 s (2 steps) to 13 s (4 steps) on 16 vCPUs (AMD EPYC), summing to 51 s."]}}